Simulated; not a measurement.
{"film": "amorphous InGaZnO₄ (cooled at 270 K/ps)", "defect": "one added H", "series": "Added H atoms in amorphous InGaZnO₄ (cooled at 270 K/ps), from site to site", "method": "Plane-wave PAW DFT in our DFT code, at the one k-point (¼, ¼, ¼) and at the film's own fixed lattice. r²SCAN found the structures, with the middle of a smooth cutoff at 330 eV in the searches and then at 540 eV. HSE06, DD-PBE0 and HISS are single points at those structures, at 510 eV. DD-PBE0 has 1/ε∞ = 0.279 of exact exchange, by the film's calculated ε∞, and HISS is a double range-separated hybrid. An even number of electrons was relaxed without spin, and then tested for a lower magnetic state in r²SCAN, but in the hybrids only at saddles with a narrow gap. \"HSE06, relaxed\" is no single point, but has each structure converged again in HSE06. At each charge DFT relaxed starting structures about the site, and for a full shell that stayed there a learned potential proposed more. The lowest form at the site was taken, which needn't be the lowest in the cell. Where hops were searched, it then settled, step by step, into any lower minimum that it reaches with its electrons kept, either over less than 0.2 eV or, if that minimum is no hop away, by a way no higher than its lowest hop. Values are for the settled form unless they say otherwise. H was searched throughout one sphere, of radius 3.5 Å about an O, so its forms lie at different places. At +1 it's a hydroxyl. At −1 it was searched as H⁻ on metal, and separately as a hydroxyl beside two electrons that metals trap within 4.2 Å of the H, and a level takes the lower of those in each method unless it says otherwise. That second search mostly began by drawing two metals together as the O between them made way. It had no learned potential, hops or settling, so how fast its form arises is unknown, and charge 0 wasn't started from it. A hop moves an O or H by over 1.5 Å to another site, or changes what an H is bonded to. It keeps any trapped electrons at every minimum and saddle on its way, and in r²SCAN has a barrier back of at least 0.15 eV. Its barrier is r²SCAN's highest saddle over the start, with no zero-point energy or correction for images. Where it has several, those within 0.1 eV of that one were tested too, and some lower ones, as where its prefactor is large. Its rate adds the waiting time over any of them that lengthens the wait by a quarter or more in some method. An untested one may still be the slowest. A rate is along that one way, and counts no time in any minimum but the start. A hop's end may fall further. A single hop may be undone, so these aren't the activation energies of diffusion. Climbing-image nudged elastic bands (NEBs) ran towards the likeliest neighbouring minima. A saddle was sought at each hump, and any that converged was relaxed down both sides, until saddles, or NEBs with no hump, joined the two ends, or a few rounds had run. The lowest hops found are given, with each sort of end in turn. Rates are from harmonic transition-state theory with quantum modes and no thermal expansion, times Skodje and Truhlar's tunnelling factor for a parabolic barrier. A prefactor is one saddle's rate divided by exp(−barrier/kT), so it includes the zero-point energy, which the barrier leaves out. Every method's rate has r²SCAN's prefactor, in which any other mode within 15 cm⁻¹ of zero counts as 15. The modes are the whole cell's, at the lower cutoff. Structures and charges are r²SCAN's. In, Ga and Zn count as bonded to O within 2.65, 2.35 and 2.5 Å, and to H within 2.45, 2.2 and 2.25. A bond to O is broken or made if it passes that by 0.15 Å on both sides. Coordinates are in Å from the O, the vacant site, the H or the middle of two H.", "film's_making": "The film is modelled by 8 cubic, periodic and stoichiometric cells of 168 atoms, with no surface and no hydrogen of their own. A learned potential cooled each from a melt, at 270 K/ps from 1,900 to 700 K, at no pressure. r²SCAN relaxed the cells to zero pressure, though a cube keeps a shear stress of about 1 GPa, and aged them: it put a vacancy (neutral, and +2) or a proton at each O, or a hydride beside each metal atom, relaxed, undid that and relaxed again, and kept any form that was over 0.04 eV lower with no O–O or metal–metal bond. A wider search can still find lower ones. A sputtered or ALD film isn't made so, and its structure may differ.", "known_errors": "At 34 sites r²SCAN's search was repeated with twice the effort and another seed. Of their 50 lowest barriers, 37 stayed within 0.05 eV. The rest moved by a median of 24%, and three several-fold, mostly as the defect began in another form. At the full cutoff and with opposite finite differences, 12 hops' r²SCAN prefactors moved by 0.08 of a decade (root mean square; 20%), but the harmonic approximation itself wasn't tested. Converged again in cells eight times as large, in r²SCAN at the lower cutoff, 61 barriers moved by 0.10 eV (root mean square; 12% of their mean), and most where the defect rearranges the film widely. Nine more had saddles whose filled level lay over r²SCAN's conduction edge or within 0.3 eV of it, and at least four of those ionised. Even with their electrons kept at the defect, the nine fell by 25% on average (17% in HSE06 at those structures), and two by over 75%. At the same structures, 31 r²SCAN barriers differed in VASP by 0.05 eV (root mean square; 6%). Against the RPA at the same structures, 36 barriers of defects with H were on average 12% lower in r²SCAN, and 7 to 8% in HSE06 and DD-PBE0, while HISS's scattered by 12%. For 24 of bare vacancies, the root mean square difference was 5% in HSE06 and DD-PBE0, 10% in r²SCAN and 14% in HISS. ", "lab_check": "We found no measurement of single hops in a film, or of H⁻'s, so only H⁺'s long-range diffusion was tested. For H⁺ in crystalline In₂O₃, HSE06's diffusivity at 450 °C was 6 times the measured one, within our bar of 30 times, but its activation energy was 44% (0.21 eV) too high, which misses our bar of 25%. In amorphous InGaZnO₄, HSE06's diffusivity (a geometric mean of eight cells) was off from four measured ones by a factor of 12 (from the logarithms' root mean square), within the bar of 30, being about 12 times too low at 100 °C and 19 times too high at 400. Its activation energy was 54% (0.44 eV) over the slope through those four, which misses the bar of 25%, and the other methods' were 46 to 68% over. The search was widened after the first comparison, in which HSE06 had a factor of 14 and 61%. The four are from one study, by way of a later paper's figure, of films rich in H whose ratio we took to be 1:1:1, and don't lie on one line: deuterium's slope up to 200 °C is 0.89 eV, and H's from 300 °C is 1.29. In crystalline ZnO, where we set no bar as measured slopes disagree, HSE06's diffusivity at 300 °C was about 85 times two measured ones, which traps may lower. Models of films' anneals and transistors' drift that were built on like calculations have missed their tests against measurements.", "cell": {"atoms": "In24 Ga24 Zn24 O96", "side_Å": 12.91, "film's_density_g/cm³": 5.75}, "site": "cell 6, site 118, an O that was chosen at random, apart from its cell's others", "charges": [{"charge": "+1", "start": {"hydrogen_is": "a hydroxyl", "hydrogen": [{"nearest_O_Å": 0.965, "next_O_Å": 2.63, "between_those_O_Å": 3.25, "nearest_O's_metals": "Zn at 2.03 Å (4 O), Zn at 2.07 Å (4 O), In at 2.33 Å (6 O)", "Bader_charge_e": 0.57}]}, "search": "15 relaxations at neighbouring places, 55 NEBs and 64 saddles, after pooling with another search in this cell", "hops": [{"hop": "the proton moves to another O", "saddles_on_the_way": 4, "H_moves_Å": [3.48], "film's_change": {"furthest_move": "Zn by 1.50 Å", "move_over_0.5_Å": "6 Zn, 2 In and 3 O", "bonds_broken": "4 In–O and 5 Zn–O", "bonds_made": "4 In–O and 5 Zn–O"}, "saddle": {"its_unstable_mode_moves_most": "H", "hydrogen": [{"nearest_O_Å": 1.127, "next_O_Å": 1.31, "between_those_O_Å": 2.42, "nearest_O's_metals": "In at 2.09 Å (4 O), Zn at 2.09 Å (4 O), In at 2.22 Å (6 O)", "Bader_charge_e": 0.62}], "atoms_within_3.5_Å_of_the_moving_H_xyz": "H 0.00 0.00 0.00; O -0.32 -1.04 -0.28; O 0.44 1.23 0.02; Zn -0.99 -0.08 -2.01; Zn 1.38 0.86 1.64; In 1.58 1.01 -1.98; In -1.69 -2.03 0.94; In 1.31 -2.09 -1.36; Zn -0.79 2.67 -0.47; O 2.70 -0.43 -1.02; O 2.21 -0.86 1.86; O 0.47 -0.68 -3.00; O -0.24 2.10 -2.32; O -2.75 0.29 -1.59; O -2.08 2.16 1.31; O -2.90 -0.61 1.76", "imaginary_wavenumber_cm⁻¹": 296}, "end": {"hydrogen_is": "a hydroxyl", "hydrogen": [{"nearest_O_Å": 1.029, "next_O_Å": 1.56, "between_those_O_Å": 2.59, "nearest_O's_metals": "Zn at 2.00 Å (4 O), In at 2.10 Å (4 O), In at 2.28 Å (6 O)", "Bader_charge_e": 0.63}]}, "end_over_the_start_eV": {"r²SCAN": 0.52, "HSE06": 0.55, "DD-PBE0": 0.58, "HISS": 0.65, "HSE06, relaxed": 0.57}, "barrier_eV": {"r²SCAN": 0.91, "HSE06": 0.99, "DD-PBE0": 1.04, "HISS": 1.23, "HSE06, relaxed": 1.01}, "barrier's_range_across_methods": {"eV": 0.32, "percent_of_their_mean": 31}, "zero-point_change_eV": -0.13, "rates": {"100 °C": {"prefactor_THz": 63.0, "log10_of_the_rate_per_second": {"r²SCAN": 1.6, "HSE06": 0.4, "DD-PBE0": -0.3, "HISS": -2.8, "HSE06, relaxed": 0.1}, "range_in_decades": 4.3, "H's_rate_over_D's": 2.6}, "250 °C": {"prefactor_THz": 22.0, "log10_of_the_rate_per_second": {"r²SCAN": 4.6, "HSE06": 3.8, "DD-PBE0": 3.3, "HISS": 1.5, "HSE06, relaxed": 3.6}, "range_in_decades": 3.1, "H's_rate_over_D's": 2.1}, "400 °C": {"prefactor_THz": 12.0, "log10_of_the_rate_per_second": {"r²SCAN": 6.3, "HSE06": 5.7, "DD-PBE0": 5.3, "HISS": 3.9, "HSE06, relaxed": 5.5}, "range_in_decades": 2.4, "H's_rate_over_D's": 1.8}}}, {"hop": "the proton moves to another O", "saddles_on_the_way": 3, "H_moves_Å": [3.1], "film's_change": {"furthest_move": "Zn by 1.81 Å", "move_over_0.5_Å": "5 Zn, 3 In, 7 O and 2 Ga", "bonds_broken": "4 In–O and 4 Zn–O", "bonds_made": "4 In–O, 2 Ga–O and 6 Zn–O"}, "saddle": {"its_unstable_mode_moves_most": "H", "hydrogen": [{"nearest_O_Å": 1.009, "next_O_Å": 1.63, "between_those_O_Å": 2.51, "nearest_O's_metals": "Ga at 1.88 Å (4 O), In at 2.24 Å (5 O), In at 2.31 Å (6 O)", "Bader_charge_e": 0.61}], "atoms_within_3.5_Å_of_the_moving_H_xyz": "H 0.00 0.00 0.00; O 0.99 0.14 0.08; O -1.21 -0.15 -1.08; Ga 0.86 1.47 -1.24; Zn -1.45 -1.70 0.07; O -1.70 -0.74 1.77; O -0.21 2.63 -0.25; In 1.69 -2.02 -0.30; In -0.76 2.17 1.78; O -0.01 -2.84 0.71; In 2.33 0.44 1.86; O 0.88 0.63 -2.83; O 0.53 -2.36 -2.13; In -0.51 -0.88 -3.10; Zn -2.83 0.78 -1.57; O 2.42 -1.62 1.63; O 1.10 1.81 2.66", "imaginary_wavenumber_cm⁻¹": 65}, "end": {"hydrogen_is": "a hydroxyl", "hydrogen": [{"nearest_O_Å": 0.977, "next_O_Å": 2.1, "between_those_O_Å": 3.08, "nearest_O's_metals": "Ga at 1.91 Å (5 O), In at 2.21 Å (5 O), In at 2.32 Å (6 O)", "Bader_charge_e": 0.58}]}, "end_over_the_start_eV": {"r²SCAN": 0.81, "HSE06": 0.93, "DD-PBE0": 0.99, "HISS": 1.22, "HSE06, relaxed": 0.95}, "barrier_eV": {"r²SCAN": 1.02, "HSE06": 1.07, "DD-PBE0": 1.11, "HISS": 1.27, "HSE06, relaxed": 1.11}, "barrier's_range_across_methods": {"eV": 0.25, "percent_of_their_mean": 23}, "zero-point_change_eV": -0.06, "rates": {"100 °C": {"prefactor_THz": 2.8, "log10_of_the_rate_per_second": {"r²SCAN": -1.3, "HSE06": -2.1, "DD-PBE0": -2.6, "HISS": -4.7, "HSE06, relaxed": -2.5}, "range_in_decades": 3.4, "H's_rate_over_D's": 1.3}, "250 °C": {"prefactor_THz": 1.8, "log10_of_the_rate_per_second": {"r²SCAN": 2.4, "HSE06": 1.9, "DD-PBE0": 1.5, "HISS": 0.0, "HSE06, relaxed": 1.6}, "range_in_decades": 2.4, "H's_rate_over_D's": 1.2}, "400 °C": {"prefactor_THz": 1.4, "log10_of_the_rate_per_second": {"r²SCAN": 4.5, "HSE06": 4.1, "DD-PBE0": 3.8, "HISS": 2.6, "HSE06, relaxed": 3.9}, "range_in_decades": 1.9, "H's_rate_over_D's": 1.2}}, "notes": ["In HISS there is little or no barrier back, so the end wouldn't last."]}, {"hop": "the proton moves to another O", "saddles_on_the_way": 4, "at_the_highest": "H turns on its O", "H_moves_Å": [2.95], "film's_change": {"furthest_move": "Zn by 1.04 Å", "move_over_0.5_Å": "2 Zn", "bonds_broken": "2 Zn–O", "bonds_made": "3 Zn–O"}, "saddle": {"its_unstable_mode_moves_most": "H", "hydrogen": [{"nearest_O_Å": 0.987, "next_O_Å": 1.85, "between_those_O_Å": 2.59, "nearest_O's_metals": "Zn at 1.91 Å (4 O), In at 2.22 Å (5 O), In at 2.35 Å (6 O)", "Bader_charge_e": 0.6}], "atoms_within_3.5_Å_of_the_moving_H_xyz": "H 0.00 0.00 0.00; O -0.34 -0.08 -0.93; O 0.06 -1.29 1.32; Zn -1.74 1.16 -0.55; In 1.26 -1.74 -0.47; O 2.49 -0.12 -0.01; Zn -1.23 -2.52 0.66; In 0.41 0.45 -2.95; Ga 2.59 0.57 1.67; O 1.88 1.77 -2.04; O 1.98 -0.99 -2.44; O -0.98 2.93 -1.19; O -2.49 1.89 1.10; O -0.18 -3.20 -1.11; O 1.48 1.82 2.55", "imaginary_wavenumber_cm⁻¹": 289}, "end": {"hydrogen_is": "a hydroxyl", "hydrogen": [{"nearest_O_Å": 0.979, "next_O_Å": 2.08, "between_those_O_Å": 2.75, "nearest_O's_metals": "Zn at 1.91 Å (4 O), In at 2.20 Å (6 O), In at 2.24 Å (6 O)", "Bader_charge_e": 0.6}]}, "end_over_the_start_eV": {"r²SCAN": 0.75, "HSE06": 0.87, "DD-PBE0": 0.91, "HISS": 1.07, "HSE06, relaxed": 0.87}, "barrier_eV": {"r²SCAN": 1.07, "HSE06": 1.13, "DD-PBE0": 1.15, "HISS": 1.27, "HSE06, relaxed": 1.12}, "barrier's_range_across_methods": {"eV": 0.2, "percent_of_their_mean": 18}, "zero-point_change_eV": -0.04, "other_saddles_that_slow_it": [{"over_r²SCAN's_highest_eV": {"r²SCAN": 0.0, "HSE06": -0.01, "DD-PBE0": 0.0, "HISS": 0.01}, "imaginary_wavenumber_cm⁻¹": 490, "zero-point_change_eV": -0.13, "prefactor_THz": {"100 °C": 42.0, "250 °C": 14.0, "400 °C": 7.4}}], "rates": {"100 °C": {"prefactor_THz": 3.5, "log10_of_the_rate_per_second": {"r²SCAN": -1.9, "HSE06": -2.7, "DD-PBE0": -3.0, "HISS": -4.6, "HSE06, relaxed": -2.6}, "range_in_decades": 2.7, "H's_rate_over_D's": 1.5}, "250 °C": {"prefactor_THz": 2.8, "log10_of_the_rate_per_second": {"r²SCAN": 2.1, "HSE06": 1.5, "DD-PBE0": 1.3, "HISS": 0.1, "HSE06, relaxed": 1.6}, "range_in_decades": 2.0, "H's_rate_over_D's": 1.5}, "400 °C": {"prefactor_THz": 2.5, "log10_of_the_rate_per_second": {"r²SCAN": 4.3, "HSE06": 3.8, "DD-PBE0": 3.7, "HISS": 2.8, "HSE06, relaxed": 3.9}, "range_in_decades": 1.5, "H's_rate_over_D's": 1.5}}, "notes": ["Its rates, and H's over D's (in r²SCAN), count the other saddle given too, while the barrier and the prefactor beside them are those of r²SCAN's highest alone. A height over it is from single points at both saddles, as the search left them, with spin tested only at a narrow gap. Relaxed HSE06 takes HSE06's."]}]}, {"charge": "−1", "start": {"hydrogen_is": "H on metal", "hydrogen": [{"nearest_O_Å": 2.423, "its_metals": "In at 1.90 Å (5 O), In at 1.93 Å (4 O)", "Bader_charge_e": -0.42}]}, "search": "22 relaxations at neighbouring places, 18 NEBs and 24 saddles", "ionising": "It can give electrons to the conduction band, as it becomes a hydroxyl. In r²SCAN the lowest such way found has its top 0.92 eV over the start. That is only an upper bound, and has no rate, since the band lies well over its true edge at this k-point.", "hops": [{"hop": "H moves among the metals", "saddles_on_the_way": 1, "H_moves_Å": [2.8], "film's_change": {"furthest_move": "O by 0.72 Å", "move_over_0.5_Å": "2 O and 2 Zn", "bonds_broken": "2 In–O and 2 Zn–O", "bonds_made": "1 Zn–O"}, "saddle": {"its_unstable_mode_moves_most": "H", "hydrogen": [{"nearest_O_Å": 2.487, "its_metals": "Zn at 1.61 Å (3 O)", "Bader_charge_e": -0.44}], "atoms_within_3.5_Å_of_the_moving_H_xyz": "H 0.00 0.00 0.00; Zn -0.34 0.87 1.31; O 1.62 -1.77 -0.66; In 1.00 -1.98 1.31; O 0.98 -0.26 2.51; O -2.36 0.25 1.34; O -1.70 1.35 -1.67; Ga 0.00 1.95 -1.97; O 1.09 0.65 -2.60; In 2.58 0.02 -1.38; In -2.55 -1.61 0.24; O -1.09 -2.32 1.73; O 0.65 2.45 1.81; Zn -2.70 1.64 0.01; O 3.02 1.02 0.35; Zn 2.16 1.36 2.18; O -2.22 -1.77 -1.91", "imaginary_wavenumber_cm⁻¹": 81}, "end": {"hydrogen_is": "H on metal", "hydrogen": [{"nearest_O_Å": 2.572, "its_metals": "Zn at 1.70 Å (3 O), Ga at 1.83 Å (4 O)", "Bader_charge_e": -0.49}]}, "end_over_the_start_eV": {"r²SCAN": 0.29, "HSE06": 0.25, "DD-PBE0": 0.24, "HISS": 0.23, "HSE06, relaxed": 0.24}, "barrier_eV": {"r²SCAN": 0.5, "HSE06": 0.52, "DD-PBE0": 0.53, "HISS": 0.56, "HSE06, relaxed": 0.5}, "barrier's_range_across_methods": {"eV": 0.06, "percent_of_their_mean": 11}, "zero-point_change_eV": -0.02, "rates": {"100 °C": {"prefactor_THz": 6.6, "log10_of_the_rate_per_second": {"r²SCAN": 6.0, "HSE06": 5.8, "DD-PBE0": 5.7, "HISS": 5.3, "HSE06, relaxed": 6.1}, "range_in_decades": 0.8, "H's_rate_over_D's": 1.1}, "250 °C": {"prefactor_THz": 6.4, "log10_of_the_rate_per_second": {"r²SCAN": 8.0, "HSE06": 7.8, "DD-PBE0": 7.7, "HISS": 7.4, "HSE06, relaxed": 8.0}, "range_in_decades": 0.6, "H's_rate_over_D's": 1.1}, "400 °C": {"prefactor_THz": 6.3, "log10_of_the_rate_per_second": {"r²SCAN": 9.0, "HSE06": 8.9, "DD-PBE0": 8.9, "HISS": 8.6, "HSE06, relaxed": 9.1}, "range_in_decades": 0.4, "H's_rate_over_D's": 1.1}}}, {"hop": "H moves among the metals", "saddles_on_the_way": 2, "H_moves_Å": [2.63], "film's_change": {"furthest_move": "O by 0.95 Å", "move_over_0.5_Å": "2 O, 1 Ga and 1 In", "bonds_broken": "1 In–O and 1 Zn–O", "bonds_made": "1 In–O"}, "saddle": {"its_unstable_mode_moves_most": "H", "hydrogen": [{"nearest_O_Å": 2.19, "its_metals": "Zn at 1.57 Å (3 O)", "Bader_charge_e": -0.39}], "atoms_within_3.5_Å_of_the_moving_H_xyz": "H 0.00 0.00 0.00; Zn -1.06 -0.88 -0.75; O 1.68 0.62 1.25; Ga 2.29 -0.65 0.02; O -2.64 0.40 -0.58; O -0.44 -2.77 -0.19; O 0.79 2.75 -1.05; O 2.21 -1.44 -1.63; O -0.87 -1.67 -2.52; In 0.74 0.08 3.08; In -2.80 0.57 1.58; O 2.27 -2.06 1.20; In 2.40 2.27 0.09; O -1.48 -0.11 3.12", "imaginary_wavenumber_cm⁻¹": 297}, "end": {"hydrogen_is": "H on metal", "hydrogen": [{"nearest_O_Å": 2.399, "its_metals": "Zn at 1.70 Å (3 O), Ga at 1.76 Å (4 O)", "Bader_charge_e": -0.46}]}, "end_over_the_start_eV": {"r²SCAN": 0.53, "HSE06": 0.58, "DD-PBE0": 0.6, "HISS": 0.68, "HSE06, relaxed": 0.57}, "barrier_eV": {"r²SCAN": 0.79, "HSE06": 0.87, "DD-PBE0": 0.89, "HISS": 0.95, "HSE06, relaxed": 0.85}, "barrier's_range_across_methods": {"eV": 0.16, "percent_of_their_mean": 19}, "zero-point_change_eV": -0.03, "rates": {"100 °C": {"prefactor_THz": 5.4, "log10_of_the_rate_per_second": {"r²SCAN": 2.1, "HSE06": 1.0, "DD-PBE0": 0.8, "HISS": -0.2, "HSE06, relaxed": 1.2}, "range_in_decades": 2.2, "H's_rate_over_D's": 1.3}, "250 °C": {"prefactor_THz": 4.8, "log10_of_the_rate_per_second": {"r²SCAN": 5.1, "HSE06": 4.3, "DD-PBE0": 4.2, "HISS": 3.5, "HSE06, relaxed": 4.5}, "range_in_decades": 1.6, "H's_rate_over_D's": 1.3}, "400 °C": {"prefactor_THz": 4.6, "log10_of_the_rate_per_second": {"r²SCAN": 6.7, "HSE06": 6.2, "DD-PBE0": 6.0, "HISS": 5.5, "HSE06, relaxed": 6.3}, "range_in_decades": 1.2, "H's_rate_over_D's": 1.3}}}]}], "note_on_the_runs": "A run of rough relaxations has up to four, with the time of all and the steps of the longest.", "run_times": ["rough r²SCAN relaxations of a search, in our DFT code, 10 runs (169 atoms): 139 to 545 s each on 8 vCPUs (AMD EPYC, Intel Xeon).", "rough r²SCAN bands, with their saddles and descents, in our DFT code, 73 runs (169 atoms): 163 to 2,168 s each on 8 vCPUs (AMD EPYC, AMD EPYC 9755, Intel Xeon).", "a rough r²SCAN saddle and its descents, in our DFT code, 3 runs (169 atoms): 483 to 649 s each on 4 vCPUs (AMD EPYC 9755).", "r²SCAN saddle search and single point, in our DFT code, 6 runs (169 atoms): 256 to 354 s each on 8 vCPUs (AMD EPYC, AMD EPYC 9755).", "single points in HSE06, DD-PBE0, HISS, with the search for lower states, in our DFT code (169 atoms): 39 s on one H100.", "HSE06 saddle search and single point, in our DFT code (169 atoms): 42 s on one H100.", "r²SCAN relaxation and single point, in our DFT code, 5 runs (169 atoms): 206 to 262 s each on 8 vCPUs (AMD EPYC).", "single points in HSE06, DD-PBE0, HISS, with the search for lower states, in our DFT code, 9 runs (169 atoms): 38 to 49 s each on one H200.", "HSE06 relaxation and single point, in our DFT code, 5 runs (169 atoms): 21 to 29 s each on one H200.", "the whole cell's rough r²SCAN force constants, by finite differences, in our DFT code, 6 runs (169 atoms): 164 to 224 s each on one H200.", "the whole cell's rough r²SCAN force constants, by finite differences, in our DFT code, 2 runs (169 atoms): 195 to 201 s each on one H100.", "HSE06 saddle search and single point, in our DFT code, 4 runs (169 atoms): 29 to 38 s each on one H200.", "single points in r²SCAN, HSE06, DD-PBE0, HISS, with the search for lower states, in our DFT code, 2 runs (169 atoms): 53 to 67 s each on one H100."]}